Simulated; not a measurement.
{"title": "A matched pair for the selective deposition of Ru: Ru(cymene)(chd), with no inhibitor, on oxidised Cu and on SiO₂", "precursor": "Ru(cymene)(chd) [(1,3-cyclohexadiene)(p-cymene)ruthenium]", "co-reactant": "H₂ [hydrogen]", "series": ["Selective deposition: Ru(cymene)(chd) [(1,3-cyclohexadiene)(p-cymene)ruthenium], with no inhibitor, on two surfaces. The first is each member in turn, and the second is amorphous SiO₂ with 4.1 OH per nm²", "Selective deposition: each precursor, with no inhibitor, on two surfaces. The first is Cu₂O(100) with 5.6 bridging OH per nm² (a model of copper's native oxide), and the second is amorphous SiO₂ with 4.1 OH per nm²"], "method": "Plane-wave PAW DFT, on periodic slabs. Learned potentials quenched any glass and proposed the poses and paths, and r²SCAN+rVV10 refined the lowest, so it gives the structures, bond lengths and charges. The other functionals' energies are single points on those structures, with hybrids only where the slab has a gap. A lower pose or path may exist, and only a few sorts of first reaction were searched.", "known_errors": "Such calculations failed our test of whether they predict a measured selectivity. A kinetic rule, which we fixed beforehand, turned their energies into a call of growth on one surface, on the other, or with no selectivity. It was right for 22 of 50 published cases (44%), where always saying “no selectivity” is right for 25. Of the 25 selective cases it got 6 and had 3 backwards, and it called 9 of the other 25 selective. Where all the functionals agreed it was right for 19 of 38. On 24 further cases it got 11, as does that same guess. This tests the slabs, the energies and that rule together, and says nothing of any one energy's accuracy. The simpler comparisons of rates that are given here weren't tested themselves, and neither they nor the methods' agreement should be read as a forecast of whether or where a film grows. Each surface is one small, ideal patch, which is taken to stay as it is. A rate is that of the most reactive site that was found, however scarce, so a face with few such sites can seem as reactive as one with many. Steps, grain boundaries, dirt, later reactions, the precursor's decomposition in the gas and the growth of nuclei are left out, so a ratio of first steps' rates isn't a film's selectivity. This method's transition states missed our check against measurements: r²SCAN+rVV10 put 18 of 19, mostly of small molecules on silicon and metals, lower against the gas than experiments do, and was off by 0.38 eV on average (76% of their mean size, or 3.7 decades in a rate at 250 °C), and rev-vdW-DF2 by 0.30 eV (59%). A second check judged r²SCAN+rVV10's mean errors by pass marks that we fixed beforehand. Its measurements are mostly of small molecules, and its desorptions mostly of weakly bound ones, near 200 K. The 55 free-energy barriers to desorption from metals were 22% off, mostly too high, which passes, but is no better than guessing one value for all (rev-vdW-DF2 was 30% off, mostly too low, and misses). Without Au and Ag r²SCAN+rVV10's error is 32%, which would miss. The 31 on bare oxides and graphite were 18% off, which passes (rev-vdW-DF2 was 29% off, and misses). The 20 prefactors of desorption were 1.5 decades off, mostly too high, which only just passes, but is no better than guessing one value for all. The 16 free-energy barriers to a first reaction on metals were 26% off, mostly too low, which misses (rev-vdW-DF2 was 26% off, mostly too low, and misses). The 14 free-energy barriers to a layer's decomposition on metals were 51% off, mostly too high, which misses, and is no better than guessing one value for all (rev-vdW-DF2 was 50% off, and misses). The worst was four times too high, in a perfect layer that left its fragments no free site, and 3 more layers gave no value. The 10 chances that a precursor reacts at a collision were 4.2 decades off, too high in 8, which misses, and is no better than guessing one value for all (rev-vdW-DF2 was 4.0 decades off, too high in 8, and misses). About half of those references are our estimates from the dose that saturates a face, whereas the calculation is for its best site. The 12 chances that H₂ or CH₄ reacts at a collision with a metal were 1.6 decades off, too high in 12, which passes (rev-vdW-DF2 was 1.0 decades off, too high in 10, and passes). The 43 full layers' densities were 27% off, which misses. On metals the outcome was right for 42 of 43 molecules that react on heating, and 18 of 27 that leave whole, which misses. Another 5 of its slowest cases hadn't ended. No rate was checked for a precursor of Mo, Ru or Hf, on a native oxide, or for any precursor on a layer. The SiO₂ slab isn't in its lowest form. The values here count from the slab as it was prepared, unless they say otherwise.", "definitions": "Energies are electronic ones, in eV, with no zero-point term. A binding energy, a top and a reaction energy count from the surface and the molecule apart, and are negative where they lie lower. A reaction's top is its highest saddle, or what stands in for one, and its products may lie higher still. Its barrier is that top above the whole molecule's bound state, as it's given. No barrier was searched between that state and the gas or a path's start, so the desorption barrier is taken as the binding's size. A reaction's values are those of the site where its path was followed, and its product may lie lower at another. A table of the fastest reaction's rates takes each method's own fastest at each temperature. A star marks what is bound to the surface, and ·H a molecule or ligand that has taken up a hydrogen.", "rates": {"about": "Rates are by transition-state theory, from each named method's energies on r²SCAN+rVV10's structures, with a value for each temperature. The spread is the range of the methods' logarithms. rev-vdW-DF2 and optB88-vdW are close kin, so their agreement shows little. Gases are ideal, with their translation, rigid rotation, symmetry number and spin. Calculated vibrations are r²SCAN+rVV10's harmonic ones, of the whole molecule and of the surface's light atoms that it engages. A small imaginary one counts as real, and any under 50 cm⁻¹ is raised to that. Estimated vibrations come from a rule of ours, which turns a gas's rigid motions into soft vibrations and is fitted to calculated ones, so their prefactors are only typical ones. On 919 calculated states, most of them outside that fit, it misses the free energy's thermal part by 12% on average (about 13-fold in a rate at 280 °C), and by far more with bulky ligands, so it's shifted to match a like calculated state where there is one. Where H₂ meets a precursor's fragment, the estimate for a top or an added product is instead the median of the like calculated ones, which misses those by 7% on average. Every site is taken to cover 0.2 nm², to match the calculated one, to ignore its neighbours and to trap each molecule that strikes it while it's empty. Desorption follows from that by detailed balance. “At once” marks a constant over kT/h, about 10¹³ s⁻¹, where this theory fails and no spread is given. A reaction's rate is how fast an unreacted site is converted for good, if that were its only reaction. A product can fall back until its by-product leaves, or until a further step uses it up, which is assumed to take a second. Only the time that a site spends unreacted is counted, so a rate can exceed that step's. The rate includes the wait for a molecule, so it can't exceed the collisions, and methods that all reach that limit may still differ on the barrier. Tunnelling, other conformers and a weakly bound molecule's free gliding are left out, so the spread isn't the whole error. These are single steps on an ideal face, and not rates of growth.", "celsius": [150, 250, 350], "pressures_Pa": {"precursor": 10, "co-reactant": 100}}, "surfaces": {"oxidised Cu": {"is": "Cu₂O(100) with 5.6 bridging OH per nm² (a model of copper's native oxide)", "note": "A real native oxide is disordered, can have Cu(II) at its top, and has the metal beneath it. This slab has none of those, and no Cu that lacks a bond.", "slab's_band_edges_from_the_vacuum_eV": {"r²SCAN+rVV10": {"highest_filled": -4.16, "lowest_empty": -3.0}, "HSE06-D3(BJ)": {"highest_filled": -4.9, "lowest_empty": -2.51}}}, "SiO₂": {"is": "amorphous SiO₂ with 4.1 OH per nm²", "note": "This is one patch of 1.5 nm² of one glass, whose sites differ from each other and from other patches'. It has strained small rings, and hollows about 5 Å deep.", "slab's_band_edges_from_the_vacuum_eV": {"r²SCAN+rVV10": {"highest_filled": -8.15, "lowest_empty": -1.93}, "HSE06-D3(BJ)": {"highest_filled": -9.09, "lowest_empty": -1.75}}}}, "precursor_on_the_clean_surfaces": {"oxidised Cu": {"cell": "1.43 nm², 120 atoms before the gas, 1×1 k-points and 540 eV", "doubts": ["Some of these results are doubtful; see the notes after them."], "whole_molecule": {"held_by": "no bond or hydrogen bond, going by distances", "shortest_distances_Å": {"its H to the face's Cu": 2.42}, "bader_charge_of_the_bound_molecule_e": 0.0, "binding_energy_eV": {"r²SCAN+rVV10": -1.3, "rev-vdW-DF2": -1.01, "optB88-vdW": -1.34, "HSE06-D3(BJ)": -1.43, "spread": "0.42 eV (32%)"}, "vibrations": "calculated", "desorption": {"log10_prefactor_per_second_at_250_C": 18.2, "log10_rate_constant_per_second": {"r²SCAN+rVV10": [3.9, 6.7, 8.5], "rev-vdW-DF2": [7.4, 9.5, 10.9], "optB88-vdW": [3.4, 6.3, 8.2], "HSE06-D3(BJ)": [2.3, 5.4, 7.4], "spread": [5.1, 4.1, 3.5]}}}, "fastest_reaction_by_r²SCAN+rVV10_at_250_C": {"equation": "Ru(cymene)(chd) → C₁₆H₂₁Ru* + H*, by C–H scission, and then H₂O leaves to the gas, taking the face's OH with it", "doubts": ["Some of these results are doubtful; see the notes after them."], "sort": "scission of one of its C–H bonds", "lengths_at_its_top_Å": {"C–H, parting": 1.42, "H–O, forming": 1.26, "C–Cu, forming": 1.94}, "barrier_eV": {"rev-vdW-DF2": 1.53, "optB88-vdW": 1.61, "HSE06-D3(BJ)": 1.73}, "top_eV": {"r²SCAN+rVV10": 0.26, "rev-vdW-DF2": 0.52, "optB88-vdW": 0.27, "HSE06-D3(BJ)": 0.29, "spread": "0.26 eV (100%)"}, "desorption_barrier_of_the_by_product_eV": "The products lie under 0.1 eV higher apart than where the path ended, which may be a strained state.", "vibrations": "calculated", "log10_prefactor_per_second_at_250_C": 12.5, "notes_on_the_results": {"doubts": ["Its by-product was taken away and the rest relaxed. A short scan of any bond that held it met nothing harder than the reaction itself, but no saddle was searched for, so the rate is an upper limit."]}}, "other_reactions": [{"equation": "O–H* + Ru(cymene)(chd) → O–Ru(cymene)(chd·H)*", "r²SCAN+rVV10": {"top_eV": -0.01, "reaction_energy_eV": -0.66}, "notes_on_the_results": {"doubts": ["At 250 °C its product mostly falls back."]}}, {"equation": "O–H* + Ru(cymene)(chd) → O–Ru(chd)(cymene·H)*", "r²SCAN+rVV10": {"top_eV": 0.55, "reaction_energy_eV": -0.09}, "notes_on_the_results": {"doubts": ["At 250 °C its product mostly falls back."]}}, {"equation": "Ru(cymene)(chd) → Ru(cymene)* + chd, with one of the face's OH pulled off it and onto the Ru in the product's settled form", "doubts": ["Some of these results are doubtful; see the notes after them."], "r²SCAN+rVV10": {"top_eV": 1.23, "the_same_with_the_product_settled_to_a_lower_form_which_the_rates_do_not_use_eV": 0.64}, "notes_on_the_results": {"doubts": ["A stretch of its way has no located saddle, and a higher one may lie there.", "Its saddle is very loose, or another motion's.", "A path with a saddle 1.03 eV lower was passed over, for its poorer product or its other stages."]}}], "notes_on_the_results": {"doubts": ["The bound molecule comes within 2.9 Å of its periodic image, so its energy includes that contact."]}}, "SiO₂": {"cell": "1.45 nm², 101 atoms before the gas, 1×1 k-points and 540 eV", "whole_molecule": {"held_by": "no bond or hydrogen bond, going by distances", "shortest_distances_Å": {"its Ru to the face's H": 2.72}, "its_most_stretched_bond": "Ru–C, by 3%", "bader_charge_of_the_bound_molecule_e": 0.1, "binding_energy_eV": {"r²SCAN+rVV10": -1.28, "rev-vdW-DF2": -1.12, "HSE06-D3(BJ)": -1.37, "ωB97M-V": -1.41}, "vibrations": "calculated", "desorption": {"log10_prefactor_per_second_at_250_C": 19.0, "log10_rate_constant_per_second": {"r²SCAN+rVV10": [5.4, 8.0, 9.8], "rev-vdW-DF2": [7.2, 9.5, 11.0], "optB88-vdW": [5.2, 7.4], "HSE06-D3(BJ)": [7.1, 9.0], "ωB97M-V": [3.8, 6.8, 8.7]}}}, "fastest_reaction_by_r²SCAN+rVV10_at_250_C": {"equation": "O–H* + Ru(cymene)(chd) → O–Ru(cymene)(chd·H)*", "doubts": ["Some of these results are doubtful; see the notes after them."], "sort": "addition of the face's O–H to its chd ligand and its Ru", "lengths_at_its_top_Å": {"O–H, parting": 2.16, "H–C, forming": 1.1, "Ru–O, forming": 3.05}, "bader_charge_of_the_gas's_atoms_at_its_end_e": 0.79, "barrier_eV": {"r²SCAN+rVV10": 0.64, "rev-vdW-DF2": 0.65, "optB88-vdW": 0.58, "HSE06-D3(BJ)": 0.71, "ωB97M-V": 0.65, "spread": "0.13 eV (20%)"}, "top_eV": {"r²SCAN+rVV10": -0.63, "rev-vdW-DF2": -0.48, "optB88-vdW": -0.99, "HSE06-D3(BJ)": -0.66, "ωB97M-V": -0.75, "spread": "0.51 eV (81%)"}, "reaction_energy_eV": {"r²SCAN+rVV10": -1.26, "rev-vdW-DF2": -1.03, "optB88-vdW": -1.51, "HSE06-D3(BJ)": -1.16, "ωB97M-V": -1.32, "spread": "0.48 eV (38%)"}, "vibrations": "calculated", "log10_prefactor_per_second_at_250_C": 12.0, "notes_on_the_results": {"doubts": ["By r²SCAN+rVV10 at 250 °C its product mostly falls back, so its rate rests on the assumed further step, and would be higher if that is quicker.", "Its saddle is very loose, or another motion's."]}}, "other_reactions": [{"equation": "O–H* + Ru(cymene)(chd) → O–Ru(chd)(cymene·H)*", "doubts": ["Some of these results are doubtful; see the notes after them."], "r²SCAN+rVV10": {"top_eV": 0.29, "reaction_energy_eV": -0.98}, "notes_on_the_results": {"doubts": ["At 250 °C its product mostly falls back.", "A path with a saddle 0.20 eV lower was passed over, for its poorer product or its other stages.", "Its reaction energy is that of a lower form of the product, to which no way was calculated."]}}, {"equation": "Ru(cymene)(chd) → Ru(cymene)* + chd, with further changes of bonds", "doubts": ["Some of these results are doubtful; see the notes after them."], "notes_on_the_results": {"doubts": ["Its saddle is very loose, or another motion's.", "Bonds other than its own changed too, and the energies include that."]}}]}}, "co_reactant_on_the_clean_surface": {"oxidised Cu": {"cell": "1.43 nm², 120 atoms before the gas, 1×1 k-points and 540 eV", "whole_molecule": {"held_by": "no bond or hydrogen bond, going by distances", "shortest_distances_Å": {"its H to the face's Cu": 3.04}, "bader_charge_of_the_bound_molecule_e": -0.01, "binding_energy_eV": {"r²SCAN+rVV10": -0.09, "rev-vdW-DF2": -0.07, "optB88-vdW": -0.09, "HSE06-D3(BJ)": -0.1, "spread": "0.03 eV"}, "vibrations": "calculated", "desorption": {"log10_prefactor_per_second_at_250_C": 12.2, "log10_rate_constant_per_second": {"r²SCAN+rVV10": [12.2, 12.3, 12.2], "rev-vdW-DF2": [12.5, 12.4, 12.4], "optB88-vdW": [12.2, 12.2, 12.2], "HSE06-D3(BJ)": [12.1, 12.1, 12.1], "spread": [0.4, 0.3, 0.3]}}}, "fastest_reaction_by_r²SCAN+rVV10_at_250_C": {"equation": "OH* + H₂ → H* + H₂O", "sort": "condensation of its H–H with the face's O–H group", "lengths_at_its_top_Å": {"H–H, parting": 0.88, "H–O, forming": 1.52, "Cu–H, forming": 1.6}, "barrier_eV": {"r²SCAN+rVV10": 1.02, "rev-vdW-DF2": 1.06, "optB88-vdW": 1.12, "HSE06-D3(BJ)": 1.07, "spread": "0.10 eV (10%)"}, "reaction_energy_with_the_by_product_in_the_gas_eV": {"r²SCAN+rVV10": 0.1, "rev-vdW-DF2": 0.08, "optB88-vdW": 0.18, "HSE06-D3(BJ)": 0.02, "spread": "0.16 eV (160%)"}, "desorption_barrier_of_the_by_product_eV": "The products lie under 0.1 eV higher apart than where the path ended, which may be a strained state.", "vibrations": "calculated", "log10_prefactor_per_second_at_250_C": 10.5}, "log10_rate_of_the_fastest_reaction_per_site_per_second": {"r²SCAN+rVV10": [-7.4, -5.2, -3.7], "rev-vdW-DF2": [-8.1, -5.8, -4.2], "optB88-vdW": [-8.5, -6.1, -4.4], "HSE06-D3(BJ)": [-7.8, -5.5, -4.0], "spread": [1.1, 0.9, 0.7]}, "other_reactions": [{"equation": "H₂ → H* + H*", "doubts": ["Some of these results are doubtful; see the notes after them."], "notes_on_the_results": {"doubts": ["At 250 °C its product mostly falls back.", "A stretch of its way has no located saddle, and a higher one may lie there.", "A path with a saddle 0.29 eV lower was passed over, for its poorer product or its other stages."]}}]}}, "co_reactant_on_what_the_precursor_leaves_at_250_C": {"oxidised Cu": {"the_fragment": "It's the product of Ru(cymene)(chd) → C₁₆H₂₁Ru* + H*, by C–H scission, and then H₂O leaves to the gas, taking the face's OH with it. The fragment is taken as given. By r²SCAN+rVV10 at 250 °C and 10 Pa it forms at 10^-3.6 s⁻¹ for each site. That first reaction has doubts of its own. An atom that is called the face's may be the fragment's.", "cell": "1.43 nm², 156 atoms before the gas, 1×1 k-points and 540 eV", "whole_molecule": {"held_by": "no bond or hydrogen bond, going by distances", "shortest_distances_Å": {"its H to the face's H": 2.17}, "bader_charge_of_the_bound_molecule_e": 0.0, "binding_energy_eV": {"r²SCAN+rVV10": -0.1, "rev-vdW-DF2": -0.1, "optB88-vdW": -0.13, "HSE06-D3(BJ)": -0.12, "spread": "0.03 eV (30%)"}, "vibrations": "calculated", "desorption": {"log10_rate_constant_per_second": {"r²SCAN+rVV10": ["at once", "at once", "at once"], "rev-vdW-DF2": ["at once", "at once", "at once"], "optB88-vdW": ["at once", "at once", "at once"], "HSE06-D3(BJ)": ["at once", "at once", "at once"]}}}, "fastest_reaction_by_r²SCAN+rVV10_at_250_C": {"equation": "Ru(cymene)(C₆H₇)* + H₂ → Ru(C₆H₇)(H₂)* + cymene, with the co-reactant's H–H bond parted", "doubts": ["Some of these results are doubtful; see the notes after them."], "sort": "displacement of the fragment's cymene", "lengths_at_its_top_Å": {"Ru–C, parting": 2.34, "Ru–H, forming": 2.28}, "barrier_eV": {"rev-vdW-DF2": 1.54, "optB88-vdW": 1.47, "HSE06-D3(BJ)": 1.63}, "vibrations": "calculated and estimated", "log10_prefactor_per_second_at_250_C": 11.9, "notes_on_the_results": {"doubts": ["A constrained structure stands in for its transition state, so its rate is rough.", "On its path the molecule comes near its periodic image, so the values include that contact."]}}, "other_reactions": [{"equation": "Ru(cymene)(C₆H₇)* + H₂ → RuH(C₆H₇)(cymene·H)*", "r²SCAN+rVV10": {"reaction_energy_eV": 0.9}, "notes_on_the_results": {"doubts": ["At 250 °C its product mostly falls back."]}}]}}, "comparison": {"about": "These are calculated steps on ideal slabs, and no forecast of whether or where a film grows, even where the methods agree. A rule that we built on such steps called 22 of 50 published cases of selective deposition rightly (44%), where always saying “no selectivity” gets 25. What follows comes from the same states as the rates above. The precursor's uptake is how often an empty site gains it for at least a second. Where the bound molecule stays that long, every collision is assumed to count, less any that a calculated saddle before that state turns back. Otherwise it's the collisions times the chance of its likeliest reaction that leaves its central atom there. It has a range where a product can fall back or carry that atom off, or where the whole molecule, if it ignored its neighbours, would fill most sites but leaves within a second, as the further step that uses that state up takes a second or no time. Where r²SCAN+rVV10 has a by-product leave within that second, its calculated exit is the further step, and gives no range.", "log10_of_the_precursor's_uptake_on_oxidised Cu_over_that_on_SiO₂": {"r²SCAN+rVV10": ["-6.9 to 7.1", "-5.4 to 1.9", "-4.3 to 2.0"], "rev-vdW-DF2": ["-8.2 to -1.5", "-6.4 to 0.7", "-5.2 to 0.6"], "optB88-vdW": ["-8.4 to 4.1", "-7.9 to -1.3", "-7.1 to -1.1"], "HSE06-D3(BJ)": ["-7.6 to 8.2", "-6.0 to 2.4", "-4.8 to 2.6"], "spread": [9.7, 3.7, 3.7]}, "at_250_C": "By r²SCAN+rVV10, on oxidised Cu the precursor is taken up by reacting (Ru(cymene)(chd) → C₁₆H₂₁Ru* + H*, by C–H scission, and then H₂O leaves to the gas, taking the face's OH with it), at about 10^-4 s⁻¹. On oxidised Cu part of that reaction's way has no calculated top, so the rate may be too high. On oxidised Cu that reaction may have an easier way than the one that is given, so the rate may be too low. On SiO₂ the precursor is taken up by reacting (O–H* + Ru(cymene)(chd) → O–Ru(cymene)(chd·H)*), at about 10^-5 s⁻¹, or at about 10^2 s⁻¹ if that product, which can fall back, is used up at once. On SiO₂ that reaction may have an easier way than the one that is given, so the rate may be too low. Its calculated uptake is left undecided between the two by r²SCAN+rVV10, rev-vdW-DF2 and HSE06-D3(BJ), but at least tenfold faster on SiO₂ by optB88-vdW."}, "run_times": {"about": "Measured hours of all the calculations that this pair draws on, most of which other records share. A card is a GPU.", "programs": ["dft", "dft", "PET-MAD-S 1.6.0", "dft-python", "simple-dftd3 1.7"], "r²SCAN+rVV10": {"core_hours": 1770.9}, "rev-vdW-DF2": {"core_hours": 48.35}, "optB88-vdW": {"core_hours": 46.28}, "HSE06-D3(BJ)": {"core_hours": 218.16, "card_hours": 0.15}, "ωB97M-V": {"core_hours": 254.81, "card_hours": 0.21}, "searches, and other runs": {"core_hours": 643.26, "card_hours": 0.57}}}